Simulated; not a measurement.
{"subject": "Segregation of Ni in place of Ir to the Σ3 (112)[1-10] symmetric tilt boundary of IrAl (CsCl type)", "series": ["Guests in place of Ir at the Σ3 (112)[1-10] symmetric tilt boundary of IrAl (CsCl type), in which the guest changes", "Ni in place of Ir at the grain boundaries of IrAl (CsCl type), in which the boundary changes"], "method": "Plane-wave PAW r²SCAN, at a cutoff of 570 eV, with no spin–orbit coupling, zero-point energy or entropy. The periodic cell has 160 sites and one guest for every 0.88 nm² of the boundary, 9.9 Å from its images. Its size is fixed, and its second boundary, whose atoms are held, is 12.4 Å away. The learned potential PET-MAD proposed forms at the boundary from 30 starts. r²SCAN relaxed 3 of those forms, mostly the likeliest to be lowest. The perfect crystal, in a cell of 128 sites, was searched likewise. Throughout, the perfect crystal included, the guest replaces one Ir atom. It may prefer another sort of site, which isn't compared here. A guest beside a vacancy wasn't tried, and a large one may lie lower there. Relaxations ran to 0.015 eV/Å, looser than the program's default, on 4 k-points with a Gaussian smearing of 0.25 eV. Each energy is a single point on 27 k-points, at a smearing of 0.15 eV, with a search for lower electronic states, extrapolated to no smearing. In those the program solves a few k-points and interpolates to the rest, which isn't its default, and the search's trials take a coarser mesh. The other cells' meshes are about as dense. The other methods are such single points on r²SCAN's lowest structures, scaled to their own volume of IrAl: PBEsol (360 eV, lengths × 0.9984) and RPBE (360 eV, lengths × 1.0128). Neighbours are an element's atoms up to 1.25 times as far as its nearest. A segregation energy is a form's energy less that of the guest's lowest form in the perfect crystal, so a negative one means that the boundary binds it. Whether the guest would dissolve or precipitate isn't tested.", "known_errors": "In our tests on 6 cases in conducting compounds, twice the area moved the lowest segregation energy by 0.03 eV on average (3% of the mean size, and at most 0.05 eV), and the change in the work of separation by 0.02 eV on average (2% of the mean size, and at most 0.03 eV). Harder searches on other potentials found a form over 0.05 eV lower, in the bulk or at the boundary, in 1 of 20 random cases, and on the faces in 1 of 20. The wider cells were of NiAl, RuAl and TiN, the searches were in those, ZrN and TaN, and neither had a silicide or an antisite. Perfect IrAl is barely stable against vacancies, and in r²SCAN slightly unstable. ", "lab_check": "Too few measurements could be compared to pass or fail our segregation energies in conducting compounds. Against the only one, a loosely measured free energy in NiAl, r²SCAN bound the guest too strongly, by 438% of the measured size.", "clean_boundary": {"method": "r²SCAN", "crystal": "CsCl type", "sigma": 3, "disorientation_deg": 60.0, "energy_J_m2": 0.603, "excess_volume_A": 0.17, "work_of_separation_J_m2": 4.16, "roomiest_hole_radius_A": 1.9, "roomiest_hole_radius_in_the_bulk_A": 1.67, "repeat_in_coincidence_cells": 1, "found_by": "A search of 1,282 trials on interatomic potentials, ranked by the learned PET-MAD, varied the grains' slide, the boundary's number of atoms and its repeat, at the crystal's composition. r²SCAN relaxed the lowest candidates, and this is the lowest of those that ended soundly, or the simplest that ties with it."}, "in_the_perfect_crystal": [{"form": "in place of Ir", "r²SCAN": {"site_without_the_guest": {"neighbours": "8 Al at a mean 2.59 Å and 6 Ir at a mean 2.99 Å", "Voronoi_volume_A3": 13.4}, "guest_to_neighbours_A": {"Al": [2.53, 2.53, 2.53, 2.53, 2.53, 2.53, 2.53, 2.53], "Ir": [3.0, 3.0, 3.0, 3.0, 3.0, 3.0]}, "guest_Voronoi_volume_A3": 12.7, "largest_move_of_the_host_A": 0.06, "guest_Bader_charge_e": -1.02, "guest_Hirshfeld_moment_muB": 0.48}, "PBEsol": {"guest_Hirshfeld_moment_muB": 0.0}, "RPBE": {"guest_Hirshfeld_moment_muB": 0.0}}], "at_the_boundary": [{"form": "in place of Ir, 1.4 Å from the plane", "such_places_per_nm2": 9.11, "r²SCAN": {"site_without_the_guest": {"neighbours": "7 Al at a mean 2.59 Å and 6 Ir at a mean 2.95 Å", "Voronoi_volume_A3": 13.9}, "guest_to_neighbours_A": {"Al": [2.41, 2.49, 2.49, 2.53, 2.56, 2.62, 2.62], "Ir": [2.75, 2.9, 2.9, 2.93, 3.17, 3.18]}, "guest_Voronoi_volume_A3": 13.2, "largest_move_of_the_host_A": 0.1, "guest_Bader_charge_e": -1.02, "guest_Hirshfeld_moment_muB": 0.0, "segregation_energy_eV": -0.32}, "PBEsol": {"guest_Hirshfeld_moment_muB": 0.0}, "RPBE": {"guest_Hirshfeld_moment_muB": 0.0}}, {"form": "in place of Ir, 2.5 Å from the plane (the tightest site)", "such_places_per_nm2": 9.11, "r²SCAN": {"site_without_the_guest": {"neighbours": "8 Al at a mean 2.60 Å and 6 Ir at a mean 3.00 Å", "Voronoi_volume_A3": 13.5}, "guest_to_neighbours_A": {"Al": [2.52, 2.52, 2.53, 2.53, 2.54, 2.54, 2.57, 2.61], "Ir": [2.97, 2.97, 3.0, 3.0, 3.04, 3.08]}, "guest_Voronoi_volume_A3": 12.9, "largest_move_of_the_host_A": 0.06, "guest_Bader_charge_e": -0.94, "guest_Hirshfeld_moment_muB": 0.33, "segregation_energy_eV": 0.03}}, {"form": "in place of Ir, on the plane (the roomiest site)", "such_places_per_nm2": 4.56, "r²SCAN": {"site_without_the_guest": {"neighbours": "8 Al at a mean 2.63 Å and 6 Ir at a mean 3.05 Å", "Voronoi_volume_A3": 14.2}, "guest_to_neighbours_A": {"Al": [2.56, 2.56, 2.59, 2.59, 2.64, 2.64, 2.65, 2.65], "Ir": [3.03, 3.03, 3.04, 3.04, 3.05, 3.05]}, "guest_Voronoi_volume_A3": 13.9, "largest_move_of_the_host_A": 0.04, "guest_Bader_charge_e": -1.08, "guest_Hirshfeld_moment_muB": 0.0, "segregation_energy_eV": 0.43}}], "lowest_form": {"segregation_energy_eV": {"r²SCAN": -0.32, "PBEsol": -0.3, "RPBE": -0.29}, "agreement": "The methods agree on the sign. In r²SCAN, PBEsol and RPBE the boundary binds the guest. They span 0.03 eV, or 9% of the largest."}, "cohesion": {"method": "The cell is parted at a cut whose work is within 3% of the least that was found for the clean boundary, by 13 Å of vacuum, with a dipole correction, and relaxed. The change in the work of separation is the guest's energy on the faces less that in its lowest form at the boundary (Rice and Wang's measure), so a positive one strengthens it and a negative one embrittles it. This is ideal brittle parting, with no plasticity, and it matters only as far as the guest gathers there. r²SCAN relaxed 3 of the potential's forms on the faces.", "lab_check": "Too few measurements could be compared to pass or fail our changes to cohesion in conducting compounds. r²SCAN had the right sign for 0 of 2 guests that mechanical tests find to strengthen NiAl's boundaries, or for 2 of 2 with the guest left where the cut finds it. No other compound was checked.", "with_the_guest_in_its_lowest_form_on_or_just_under_either_face": {"form": "in place of Ir, 0.3 Å beneath the outermost plane of a face that ends in Al and Ir", "r²SCAN": {"site_without_the_guest": {"neighbours": "5 Al at a mean 2.51 Å and 3 Ir at a mean 2.92 Å"}, "guest_to_neighbours_A": {"Al": [2.3, 2.42, 2.42, 2.55, 2.68], "Ir": [2.79, 2.81, 2.81]}, "largest_move_of_the_host_A": 0.08, "guest_Bader_charge_e": -1.14, "guest_Hirshfeld_moment_muB": 0.0, "change_in_work_function_eV": -0.08, "segregation_energy_eV": -0.54}, "PBEsol": {"guest_Hirshfeld_moment_muB": 0.0}, "RPBE": {"guest_Hirshfeld_moment_muB": 0.0}, "change_in_work_of_separation_eV_per_guest": {"r²SCAN": -0.22, "PBEsol": -0.3, "RPBE": -0.21}, "at_this_coverage": {"r²SCAN": {"J_m2": -0.04, "percent_of_the_clean_work": -1.0}}, "agreement": "The methods agree on the sign. In r²SCAN, PBEsol and RPBE it lowers the work of separation of the boundary. They span 0.09 eV, or 30% of the largest."}, "with_the_guest_left_where_that_cut_finds_it": "the same form"}, "structure": {"about": "The lowest form at the boundary, relaxed in r²SCAN, in Å, from the guest outwards. The boundary is normal to z.", "cell": [[8.467, 5.185, 0.0], [-8.467, 5.185, 0.0], [0.0, 0.0, 24.784]], "atoms": "Ni 0.00 0.00 0.00; Al 0.00 -0.79 -2.28; Al -2.07 0.92 -1.02; Al 2.08 0.92 -1.02; Al 0.00 -2.52 0.09; Al 0.00 2.55 0.11; Al -2.07 -0.80 1.40; Al 2.07 -0.80 1.40; Ir 0.00 0.06 2.75; Ir 2.11 -1.66 -1.09; Ir -2.11 -1.67 -1.09; Ir 0.00 1.80 -2.32; Ir 2.18 1.80 1.43; Ir -2.19 1.80 1.43; Al 0.00 -2.52 2.75; Al 0.00 2.64 2.76; Ir -2.11 0.07 -3.54; Ir 2.11 0.07 -3.54; Ir 0.00 -3.39 -2.34; Ir -4.23 0.07 0.06; Ir 4.23 0.06 0.06; Ir -2.11 3.52 -1.08; Ir 2.11 3.52 -1.08; Ir 2.10 -3.41 1.43; Ir -2.12 -3.42 1.43; Al -2.11 0.96 3.90; Al 2.11 0.96 3.90; Ir -2.12 -1.64 3.94; Ir 2.12 -1.64 3.94; Al -2.12 -2.52 -3.52; Al 2.12 -2.52 -3.52; Al 0.00 0.94 -4.75; Al -4.23 -0.80 -2.31; Al 4.23 -0.80 -2.31; Al -2.11 2.67 -3.52; Al 2.11 2.67 -3.52; Al 4.22 -2.54 0.09; Al -4.22 -2.54 0.09; Al 0.00 4.39 -2.30; Ir 0.00 -1.65 -4.76; Ir -4.23 0.09 2.80; Ir 4.23 0.09 2.80; Ir 0.00 -5.13 0.07; Ir -4.22 1.79 -2.35; Ir 4.22 1.79 -2.35; Al 0.00 -0.76 5.15; Ir 0.00 1.83 5.20; Al 4.22 -2.51 2.76; Al -4.23 -2.51 2.76; Ir -2.11 3.55 3.96; Ir 2.12 3.55 3.96; Ir 0.00 -5.11 2.80; Ir 0.00 3.54 -4.76; Ir 0.00 -3.36 5.20; Al 0.00 -4.24 -4.76; Al -2.11 -0.78 -5.98; Al 2.12 -0.78 -5.98; Al -4.23 0.94 -4.76; Al 4.23 0.94 -4.76; Al -6.35 0.93 -1.06; Al 6.35 0.93 -1.06; Al -6.35 -0.82 1.43; Al 6.35 -0.82 1.43; Ir -4.23 -1.65 -4.76; Ir 4.24 -1.65 -4.76; Ir 2.12 1.81 -5.98; Ir -2.12 1.81 -5.98; Al -4.23 -0.77 5.17; Al 4.24 -0.77 5.17; Ir -2.11 0.10 6.40; Ir 2.12 0.10 6.40; Al 0.00 4.42 5.17; Ir -4.23 1.82 5.20; Ir 4.23 1.82 5.20; Al -2.12 -2.49 6.39; Al 2.12 -2.49 6.39; Ir 0.00 0.09 -7.18; Ir -2.12 -3.37 -5.98; Ir 2.12 -3.37 -5.98; Al -2.11 2.70 6.39; Al 2.12 2.70 6.39; Ir -6.35 0.07 -3.54; Ir 6.35 0.07 -3.54; Al -6.35 0.96 3.92; Al 6.35 0.96 3.92; Al 0.00 -2.49 -7.21; Al 0.00 0.97 7.62; Al 0.00 2.69 -7.21; Ir 0.00 -1.63 7.62; Ir -4.23 0.09 -7.18; Ir 4.23 0.09 -7.18; Ir 0.00 3.56 7.63; Al 0.00 -4.22 7.62; Al -4.23 -2.50 -7.21; Al 4.23 -2.50 -7.21; Al -6.35 -0.78 -5.99; Al 6.35 -0.78 -5.99; Al -4.23 0.97 7.62; Al 4.23 0.97 7.62; Al -2.12 0.96 -8.46; Al 2.12 0.96 -8.46; Ir 0.00 -5.09 -7.18; Ir 2.12 -1.62 -8.43; Ir -2.12 -1.62 -8.43; Ir -4.23 -1.63 7.62; Ir 4.23 -1.63 7.62; Ir -6.35 0.10 6.41; Ir 6.35 0.10 6.41; Al -2.11 -0.76 8.85; Al 2.12 -0.76 8.85; Ir -2.12 1.83 8.84; Ir 2.12 1.83 8.84; Ir 2.12 3.56 -8.43; Ir -2.12 3.56 -8.43; Al 0.00 -0.73 -9.63; Ir -2.12 -3.35 8.84; Ir 2.12 -3.35 8.84; Ir 0.00 1.84 -9.59; Ir 0.00 0.11 10.04; Ir 0.00 -3.34 -9.59; Al 0.00 -2.48 10.07; Al 0.00 2.70 10.08; Al -4.23 -0.73 -9.63; Al 4.23 -0.73 -9.63; Al 0.00 4.45 -9.63; Al -6.35 0.96 -8.46; Al 6.35 0.96 -8.46; Ir -4.23 1.85 -9.59; Ir 4.23 1.84 -9.59; Ir -4.23 0.11 10.04; Ir 4.23 0.11 10.04; Al -6.35 -0.76 8.85; Al 6.35 -0.76 8.85; Ir -2.12 0.14 -10.96; Ir 2.12 0.14 -10.96; Al -4.23 -2.48 10.08; Al 4.23 -2.48 10.08; Ir 0.00 -5.08 10.05; Al -2.12 -2.45 -10.96; Al 2.12 -2.45 -10.96; Al -2.12 2.74 -10.96; Al 2.12 2.74 -10.96; Al -2.12 0.97 11.33; Al 2.12 0.97 11.33; Ir -2.12 -1.62 11.30; Ir 2.12 -1.62 11.30; Ir -2.12 3.57 11.30; Ir 2.12 3.57 11.30; Al 0.00 -0.73 -12.29; Ir 0.00 1.84 -12.33; Ir -6.35 0.14 -10.96; Ir 6.35 0.14 -10.96; Ir 0.00 -3.34 -12.33; Al -6.35 0.97 11.33; Al 6.35 0.97 11.33; Al -4.23 -0.73 -12.29; Al 4.23 -0.73 -12.29; Al 0.00 4.45 -12.29; Ir -4.23 1.85 -12.33; Ir 4.23 1.84 -12.33"}, "run_times": ["relaxations with the learned potential PET-MAD, which propose the guest's sites, 3 runs (128 to 160 atoms): 47 to 115 s each on 16 vCPUs (AMD EPYC, Intel Xeon).", "r²SCAN relaxation, 4 runs (128 to 160 atoms): 139 to 454 s each on 8 vCPUs (AMD EPYC, Intel Xeon).", "r²SCAN single point, with a search for lower electronic states, in the DFT code (128 atoms): 34 s on one H200.", "r²SCAN single point, with a search for lower electronic states, in the DFT code (128 atoms): 341 s on 16 vCPUs (AMD EPYC).", "PBEsol stresses of the perfect crystal, for its lattice, in the DFT code (2 atoms): 8 s on 16 vCPUs (AMD EPYC).", "PBEsol single point, with a search for lower electronic states, in the DFT code, 4 runs (128 to 160 atoms): 130 to 399 s each on 16 vCPUs (AMD EPYC, Intel Xeon).", "RPBE stresses of the perfect crystal, for its lattice, in the DFT code (2 atoms): 8 s on 16 vCPUs (AMD EPYC).", "RPBE single point, with a search for lower electronic states, in the DFT code, 4 runs (128 to 160 atoms): 102 to 423 s each on 16 vCPUs (AMD EPYC, Intel Xeon).", "r²SCAN relaxation, 7 runs (160 atoms): 326 to 1,328 s each on 16 vCPUs (AMD EPYC, Intel Xeon).", "r²SCAN single point, with a search for lower electronic states, in the DFT code, 3 runs (160 atoms): 49 to 74 s each on one H100.", "r²SCAN single point, with a search for lower electronic states, in the DFT code, 3 runs (160 atoms): 440 to 967 s each on 32 vCPUs (Intel Xeon).", "r²SCAN relaxation (160 atoms): 16 s on one H200.", "r²SCAN relaxation, in which at least one calculation stopped for want of memory: 531 s on 16 vCPUs (Intel Xeon).", "r²SCAN relaxation (160 atoms): 236 s on 32 vCPUs (AMD EPYC).", "PBEsol single point, with a search for lower electronic states, in the DFT code (160 atoms): 40 s on one H100.", "PBEsol single point, with a search for lower electronic states, in the DFT code (160 atoms): 28 s on one H200.", "RPBE single point, with a search for lower electronic states, in the DFT code (160 atoms): 27 s on one H100.", "RPBE single point, with a search for lower electronic states, in the DFT code (160 atoms): 24 s on one H200."]}